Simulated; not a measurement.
{"material": "Re(0001) on NbC(110) (rock salt structure)", "family": "metal films on conducting carbides and nitrides", "design": {"metal": "Re(0001)", "substrate": "NbC(110)"}, "interface": "Re(0001) on NbC(110) (rock salt structure)", "metal_structure": "hcp", "model": "A clean film on a clean face, at 0 K. It is strained to a common cell with at least six of its atoms to a layer, and never to a smaller one or a multiple of that, even where the two lattices match, so it usually meets the face at many different sites. The work of adhesion is the work to part them, or twice the metal's surface energy if that is less. The contact angle follows from it by the Young–Dupré equation.", "method": "r²SCAN+rVV10 with PAW at 450 eV, in the DFT code. The learned potential PET-MAD searched for the face's reconstruction and the film's placing, and DFT relaxed the lowest that it found, with the ceramic's lower half held and the film's outer layers rigid. There is no dipole correction. Each material's crystal and surface energy, and an insulator's band edges, were calculated once beforehand, and aren't among this design's timed runs.", "check_against_measurements": {"summary": "The work of adhesion was compared with published wetting, mostly read at second hand (Samsonov 1980, Xiao 1996, Nicholas 1998, Frage 2002, and others). Nearly all is of liquid drops, whose works were divided by 0.78, the median ratio of the liquids' measured tensions to the calculated surface energies. Only six pairs on these crystals were scored, too few for a verdict. Changes between Ag, Cu, Co and Ni on TiN were 0.89 J/m² off, against 1.68 for predicting none. The one change of substrate was 2.7 J/m² off, against a single doubtful angle for Co on ZrN, so the least change is supported only for a change of metal. On TiN and TiC, Ag, Cu, Co and Sn came out 0.5 to 1.2 J/m² too high. Pairs that reacted in the laboratory or were disputed were left out, though some are allowed here, such as Co on TiC. The angle was not scored, and the height is unchecked. Those six are all on the rock salt structure. Two that were found later, Cu on Mo₂C and Ag on Ti₂SnC, were missed by 0.1 and 0.2 J/m². The second was calculated to wet fully, so its value is just twice silver's surface energy. The other structures are unchecked, as are films of Sb, Bi and compounds.", "properties": {"work of adhesion": {"bar": "missed, with an error in a change of 1.30 J/m² where at most 0.45 was allowed, on 4 independent changes where 8 were needed", "least_change_taken_as_resolved": "1.5 J/m²"}}}, "known_limit": "The work to part is the strained film's, while the metal's surface energy is the unstrained one. The contact angle, the cap on the work of adhesion and any interface energy therefore mix the two, and may be biased where the strain changes the film's area by over 5%, as it does in this cell. The size of that bias wasn't calculated.", "work_of_adhesion_J_per_m2": 5.51, "work_to_part_J_per_m2": 5.51, "work_to_part_before_sides_relax_J_per_m2": 6.94, "work_to_part_by_PET_MAD_J_per_m2": 5.14, "given_back_as_sides_relax_J_per_m2": {"film": 1.19, "ceramic": 0.23}, "contact_angle_degrees": 44, "metal_surface_energy_J_per_m2": 3.21, "ceramic_surface_energy_mean_of_both_faces_J_per_m2": 3.48, "first_layer_above_highest_ceramic_atom_angstrom": 2.04, "first_layer_to_nearest_ceramic_atom": {"Re–Nb": {"least_angstrom": 2.66, "mean_angstrom": 2.91, "film_atoms": 14, "film_atoms_near_the_least": 8, "near_means_within_angstrom": 0.35}, "Re–C": {"least_angstrom": 1.96, "mean_angstrom": 2.76, "film_atoms": 14, "film_atoms_near_the_least": 7, "near_means_within_angstrom": 0.35}}, "in_the_top_angstrom_of_a_cell_of_the_bare_face": "1 C and 1 Nb", "area_angstrom2": 85.0, "film_principal_strains": [-0.0145, -0.0613], "angle_as_laid_between_film_shortest_in_plane_bond_and_face_shortest_repeat_degrees": 0.0, "k_mesh": [6, 2, 1], "structure_relaxed_by_PET_MAD": {"cell_angstrom": [[0.0, 4.475, 0.0], [-18.987, 0.0, 0.0], [0.0, 0.0, 28.108]], "elements": ["Nb", "Nb", "Nb", "Nb", "Nb", "Nb", "C", "C", "C", "C", "C", "C", "Nb", "Nb", "Nb", "Nb", "Nb", "Nb", "C", "C", "C", "C", "C", "C", "Nb", "Nb", "Nb", "Nb", "Nb", "Nb", "C", "C", "C", "C", "C", "C", "Nb", "Nb", "Nb", "Nb", "Nb", "Nb", "C", "C", "C", "C", "C", "C", "Nb", "Nb", "Nb", "Nb", "Nb", "Nb", "C", "C", "C", "C", "C", "C", "Nb", "Nb", "Nb", "Nb", "Nb", "Nb", "C", "C", "C", "C", "C", "C", "Re", "Re", "Re", "Re", "Re", "Re", "Re", "Re", "Re", "Re", "Re", "Re", "Re", "Re", "Re", "Re", "Re", "Re", "Re", "Re", "Re", "Re", "Re", "Re", "Re", "Re", "Re", "Re", "Re", "Re", "Re", "Re", "Re", "Re", "Re", "Re", "Re", "Re", "Re", "Re", "Re", "Re", "Re", "Re", "Re", "Re", "Re", "Re", "Re", "Re", "Re", "Re", "Re", "Re", "Re", "Re"], "positions_angstrom": [[-14.24, 2.238, 5.678], [-11.076, 2.238, 5.678], [-7.911, 2.238, 5.678], [-4.747, 2.238, 5.678], [-1.582, 2.238, 5.678], [-17.405, 2.238, 5.678], [-14.24, 0.0, 5.5], [-11.076, 0.0, 5.5], [-7.911, 0.0, 5.5], [-4.747, 0.0, 5.5], [-1.582, 0.0, 5.5], [-17.405, 0.0, 5.5], [-15.823, 0.0, 6.98], [-12.658, 0.0, 6.98], [-9.494, 0.0, 6.98], [-6.329, 0.0, 6.98], [-3.165, 0.0, 6.98], [-0.0, 0.0, 6.98], [-15.822, 2.238, 7.043], [-12.658, 2.238, 7.043], [-9.493, 2.238, 7.043], [-6.329, 2.238, 7.043], [-3.164, 2.238, 7.043], [-18.987, 2.238, 7.043], [-14.24, 2.238, 8.652], [-11.076, 2.238, 8.652], [-7.911, 2.238, 8.652], [-4.747, 2.238, 8.652], [-1.582, 2.238, 8.652], [-17.405, 2.238, 8.652], [-14.24, 0.0, 8.652], [-11.076, 0.0, 8.652], [-7.911, 0.0, 8.652], [-4.747, 0.0, 8.652], [-1.582, 0.0, 8.652], [-17.405, 0.0, 8.652], [-15.835, 0.007, 10.198], [-12.65, 0.006, 10.198], [-9.476, 0.007, 10.255], [-6.363, 0.006, 10.253], [-3.134, 0.007, 10.253], [-0.023, 0.007, 10.258], [-15.833, 2.241, 10.222], [-12.647, 2.24, 10.223], [-9.5, 2.24, 10.256], [-6.379, 2.24, 10.234], [-3.116, 2.241, 10.234], [0.007, 2.241, 10.255], [-14.241, 2.243, 11.798], [-11.06, 2.242, 11.866], [-7.903, 2.24, 11.865], [-4.749, 2.241, 11.73], [-1.6, 2.241, 11.862], [-17.425, 2.244, 11.866], [-14.241, 0.003, 11.808], [-11.08, 0.002, 11.858], [-7.931, 0.0, 11.939], [-4.748, 0.002, 11.856], [-1.564, 0.001, 11.94], [-17.402, 0.004, 11.86], [-15.794, 0.004, 13.296], [-12.688, 0.004, 13.294], [-9.536, 0.001, 13.401], [-6.303, 0.0, 13.352], [-3.191, 0.001, 13.353], [-18.947, 0.002, 13.402], [-15.728, 2.241, 13.376], [-12.753, 2.242, 13.376], [-9.668, 2.239, 13.526], [-6.246, 2.238, 13.354], [-3.244, 2.238, 13.353], [0.184, 2.241, 13.53], [-1.984, 4.475, 15.967], [-0.673, 6.718, 15.345], [-4.744, 4.473, 15.937], [-3.378, 6.714, 15.315], [-7.502, 4.477, 15.969], [-6.11, 6.714, 15.315], [-10.224, 4.484, 16.016], [-8.817, 6.717, 15.343], [-12.895, 4.482, 15.935], [-11.462, 6.722, 14.958], [-15.576, 4.482, 15.936], [-14.239, 6.717, 14.909], [-18.248, 4.482, 16.016], [-17.012, 6.721, 14.963], [-3.386, 4.529, 18.232], [-2.021, 6.757, 17.801], [-6.098, 4.529, 18.233], [-4.743, 6.763, 17.795], [-8.828, 4.516, 18.247], [-7.464, 6.757, 17.801], [-11.558, 4.493, 18.242], [-10.19, 6.74, 17.64], [-14.235, 4.48, 18.214], [-12.886, 6.72, 17.501], [-16.913, 4.494, 18.242], [-15.586, 6.721, 17.501], [-0.656, 4.516, 18.244], [-18.282, 6.741, 17.64], [-2.031, 3.805, 20.383], [-0.674, 6.043, 20.383], [-4.743, 3.805, 20.383], [-3.387, 6.043, 20.383], [-7.456, 3.805, 20.383], [-6.099, 6.043, 20.383], [-10.168, 3.805, 20.383], [-8.812, 6.043, 20.383], [-12.88, 3.805, 20.383], [-11.524, 6.043, 20.383], [-15.593, 3.805, 20.383], [-14.237, 6.043, 20.383], [-18.305, 3.805, 20.383], [-16.949, 6.043, 20.383], [-3.387, 4.551, 22.608], [-2.031, 6.789, 22.608], [-6.099, 4.551, 22.608], [-4.743, 6.789, 22.608], [-8.812, 4.551, 22.608], [-7.456, 6.789, 22.608], [-11.524, 4.551, 22.608], [-10.168, 6.789, 22.608], [-14.237, 4.551, 22.608], [-12.88, 6.789, 22.608], [-16.949, 4.551, 22.608], [-15.593, 6.789, 22.608], [-0.674, 4.551, 22.608], [-18.305, 6.789, 22.608]]}, "structure_relaxed_by_DFT": {"cell_angstrom": [[0.0, 4.475, 0.0], [-18.987, 0.0, 0.0], [0.0, 0.0, 28.108]], "elements": ["Nb", "Nb", "Nb", "Nb", "Nb", "Nb", "C", "C", "C", "C", "C", "C", "Nb", "Nb", "Nb", "Nb", "Nb", "Nb", "C", "C", "C", "C", "C", "C", "Nb", "Nb", "Nb", "Nb", "Nb", "Nb", "C", "C", "C", "C", "C", "C", "Nb", "Nb", "Nb", "Nb", "Nb", "Nb", "C", "C", "C", "C", "C", "C", "Nb", "Nb", "Nb", "Nb", "Nb", "Nb", "C", "C", "C", "C", "C", "C", "Nb", "Nb", "Nb", "Nb", "Nb", "Nb", "C", "C", "C", "C", "C", "C", "Re", "Re", "Re", "Re", "Re", "Re", "Re", "Re", "Re", "Re", "Re", "Re", "Re", "Re", "Re", "Re", "Re", "Re", "Re", "Re", "Re", "Re", "Re", "Re", "Re", "Re", "Re", "Re", "Re", "Re", "Re", "Re", "Re", "Re", "Re", "Re", "Re", "Re", "Re", "Re", "Re", "Re", "Re", "Re", "Re", "Re", "Re", "Re", "Re", "Re", "Re", "Re", "Re", "Re", "Re", "Re"], "positions_angstrom": [[-14.24, 2.238, 5.678], [-11.076, 2.238, 5.678], [-7.911, 2.238, 5.678], [-4.747, 2.238, 5.678], [-1.582, 2.238, 5.678], [-17.405, 2.238, 5.678], [-14.24, 0.0, 5.5], [-11.076, 0.0, 5.5], [-7.911, 0.0, 5.5], [-4.747, 0.0, 5.5], [-1.582, 0.0, 5.5], [-17.405, 0.0, 5.5], [-15.823, 0.0, 6.98], [-12.658, 0.0, 6.98], [-9.494, 0.0, 6.98], [-6.329, 0.0, 6.98], [-3.165, 0.0, 6.98], [-0.0, 0.0, 6.98], [-15.822, 2.238, 7.043], [-12.658, 2.238, 7.043], [-9.493, 2.238, 7.043], [-6.329, 2.238, 7.043], [-3.164, 2.238, 7.043], [-18.987, 2.238, 7.043], [-14.24, 2.238, 8.652], [-11.076, 2.238, 8.652], [-7.911, 2.238, 8.652], [-4.747, 2.238, 8.652], [-1.582, 2.238, 8.652], [-17.405, 2.238, 8.652], [-14.24, 0.0, 8.652], [-11.076, 0.0, 8.652], [-7.911, 0.0, 8.652], [-4.747, 0.0, 8.652], [-1.582, 0.0, 8.652], [-17.405, 0.0, 8.652], [-15.828, 0.006, 10.203], [-12.653, 0.006, 10.203], [-9.491, 0.008, 10.252], [-6.327, 0.002, 10.271], [-3.166, 0.003, 10.271], [-0.001, 0.008, 10.251], [-15.828, 2.242, 10.215], [-12.653, 2.242, 10.215], [-9.507, 2.246, 10.232], [-6.347, 2.239, 10.238], [-3.146, 2.24, 10.239], [0.014, 2.245, 10.232], [-14.24, 2.234, 11.778], [-11.065, 2.237, 11.832], [-7.908, 2.24, 11.837], [-4.746, 2.238, 11.836], [-1.584, 2.239, 11.838], [-17.416, 2.237, 11.833], [-14.24, -0.002, 11.778], [-11.069, 0.0, 11.831], [-7.918, 0.002, 11.875], [-4.747, 0.001, 11.882], [-1.576, 0.002, 11.874], [-17.412, 0.0, 11.832], [-15.795, 0.001, 13.264], [-12.686, 0.001, 13.264], [-9.521, 0.007, 13.34], [-6.338, 0.0, 13.346], [-3.156, 0.0, 13.345], [-18.96, 0.007, 13.34], [-15.745, 2.238, 13.346], [-12.735, 2.238, 13.346], [-9.651, 2.243, 13.484], [-6.35, 2.238, 13.356], [-3.143, 2.238, 13.356], [0.158, 2.244, 13.485], [-1.955, 4.484, 15.949], [-0.684, 6.723, 15.297], [-4.745, 4.479, 15.901], [-3.387, 6.713, 15.298], [-7.536, 4.484, 15.949], [-6.103, 6.713, 15.298], [-10.268, 4.483, 15.963], [-8.807, 6.723, 15.295], [-12.914, 4.47, 15.91], [-11.459, 6.693, 14.913], [-15.563, 4.471, 15.91], [-14.239, 6.685, 14.833], [-18.21, 4.483, 15.963], [-17.019, 6.693, 14.914], [-3.386, 4.514, 18.161], [-2.02, 6.713, 17.835], [-6.104, 4.514, 18.161], [-4.745, 6.723, 17.857], [-8.838, 4.496, 18.194], [-7.47, 6.713, 17.834], [-11.554, 4.468, 18.2], [-10.201, 6.699, 17.596], [-14.239, 4.447, 18.184], [-12.893, 6.675, 17.462], [-16.923, 4.468, 18.2], [-15.584, 6.675, 17.462], [-0.652, 4.496, 18.194], [-18.276, 6.699, 17.598], [-2.033, 3.791, 20.34], [-0.676, 6.029, 20.34], [-4.745, 3.791, 20.34], [-3.389, 6.029, 20.34], [-7.457, 3.791, 20.34], [-6.101, 6.029, 20.34], [-10.17, 3.791, 20.34], [-8.814, 6.029, 20.34], [-12.882, 3.791, 20.34], [-11.526, 6.029, 20.34], [-15.595, 3.791, 20.34], [-14.238, 6.029, 20.34], [-18.307, 3.791, 20.34], [-16.951, 6.029, 20.34], [-3.389, 4.537, 22.565], [-2.033, 6.775, 22.565], [-6.101, 4.537, 22.565], [-4.745, 6.775, 22.565], [-8.814, 4.537, 22.565], [-7.457, 6.775, 22.565], [-11.526, 4.537, 22.565], [-10.17, 6.775, 22.565], [-14.238, 4.537, 22.565], [-12.882, 6.775, 22.565], [-16.951, 4.537, 22.565], [-15.595, 6.775, 22.565], [-0.676, 4.537, 22.565], [-18.307, 6.775, 22.565]]}, "notes_on_the_results": {"warnings": ["Relaxed from where they part, the two sides would give 5.93 J/m². The work to part is less, since a side lies lower when it's relaxed as it was first made."]}, "run_times": ["search of a film's placings with PET-MAD (128 atoms): 133 s on 16 vCPUs (AMD EPYC).", "r²SCAN+rVV10 relaxation of a slab, 5 runs (56 to 128 atoms): 44 to 933 s each on 16 vCPUs (AMD EPYC, Intel Xeon)."]}